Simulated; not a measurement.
{"formula": "Mg2Pd2Au", "space_group": "C2/m", "property": "relaxed structure and formation energy", "method": {"name": "r²SCAN", "program": "dft", "known_error": "On alloys and other crystals with few anions or none in our tests, it missed measured formation enthalpies by 0.05 eV per atom and volumes by 1.5% on average. Its competing phases and elements may have used any of our builds. Put on one zero, their energies agreed within 0.13 meV per atom in nine of ten, but about one magnetic run in fifty ended in another state."}, "notes": ["A learned potential took the relaxation's first steps, and DFT finished it. No distortion of lower symmetry was looked for, except any that an order of spins or orbitals brings, so the crystal may be unstable against one.", "The values with spin–orbit coupling rest on a further run, with no atom moved. All the others leave it out.", "The hull is built from a list of measured and predicted phases of these elements, in the same method. Most of those were relaxed by a learned potential and then loosely by DFT, which in a few left the potential's cell as it was.", "In our tests the cohesive energies of 22 transition metals missed by 0.4 eV per atom on average, and a compound carries its elements' errors in proportion.", "The states at the Fermi level are averaged over about 0.1 eV.", "The formation energy is relative to hcp Mg, fcc Pd (ferromagnetic in r²SCAN, unlike the real metal; the moments lower that metal by about 10 meV per Pd atom) and fcc Au.", "Our list of phases has no other structure of this formula, so none was compared."], "structure": {"cell": {"a": 8.867, "b": 4, "c": 6.263, "beta": 132.99}, "sites": [["Mg", "4i", 0.4175, 0, 0.2111], ["Pd", "4i", 0.2005, 0, 0.6126], ["Au", "2a", 0, 0, 0]], "relaxed_in": "r²SCAN", "before_relaxation": {"source": "a calculated one from the Alexandria database", "space_group": "C2/m", "cell": {"a": 8.863, "b": 4.071, "c": 6.259, "beta": 132.36}, "sites": [["Mg", "4i", 0.4173, 0, 0.2111], ["Pd", "4i", 0.2008, 0, 0.6132], ["Au", "2a", 0, 0, 0]]}}, "values": {"formation_energy_eV_per_atom": -0.564, "energy_above_hull_meV_per_atom": 81, "cohesive_energy_eV_per_atom": 3.57, "band_gap_eV": 0.0, "states_at_fermi_level_per_eV_per_atom": 0.32, "unenhanced_sommerfeld_coefficient_mJ_per_K2_per_mol_of_atoms": 0.76, "density_g_per_cm3": 9.37, "volume_Å3_per_atom": 16.25, "magnetic_order": "none", "formation_energy_with_spin_orbit_eV_per_atom": -0.565, "band_gap_with_spin_orbit_eV": 0.0, "states_at_fermi_level_with_spin_orbit_per_eV_per_atom": 0.32, "dimensions_of_bonding": 3, "is_polar": false, "nearest_neighbours_Å": {"Mg–Au": 2.76, "Mg–Pd": 2.76}, "neighbours": {"Mg": "6 Pd (1 at 2.76, 3 at 2.81 and 2 at 2.83 Å), 3 Au (2 at 2.76 and 1 at 2.96 Å) and 3 Mg (1 at 2.83 and 2 at 3.02 Å) [cuboctahedron]", "Pd": "6 Mg (1 at 2.76, 3 at 2.81 and 2 at 2.83 Å), 3 Pd (1 at 2.79 and 2 at 2.91 Å) and 3 Au (2 at 2.86 and 1 at 2.93 Å) [cuboctahedron]", "Au": "6 Mg (4 at 2.76 and 2 at 2.96 Å) and 6 Pd (4 at 2.86 and 2 at 2.93 Å) [cuboctahedron]"}, "shortest_distances_of_other_pairs_Å": {"Au–Au": 4.0}, "lowest_mixture_of_other_formulas": [{"formula": "MgPd", "space_group": "Pm-3m", "share_of_atoms": 0.6, "formation_energy_eV_per_atom": -0.717, "structure_is_from": "the Materials Project"}, {"formula": "MgPdAu2", "space_group": "P4/mmm", "share_of_atoms": 0.4, "formation_energy_eV_per_atom": -0.536, "structure_is_from": "Alexandria"}], "energy_above_that_mixture_meV_per_atom": 81}, "notes_on_the_results": {"notes": ["No lower state came from starting with parallel spins."]}, "run_times": {"relaxation_and_ground_state": ["The learned potential PET-MAD, first guess at the structure, which DFT may not use (5 atoms): 11 s on 4 vCPUs (AMD EPYC).", "r²SCAN single point, 5 runs (5 atoms): from 4 s (384 k-points, light settings) to 28 s (1,215 k-points) on 4 vCPUs, summing to 59 s.", "r²SCAN relaxation (5 atoms, 500 k-points, 6 steps): 12 s on 16 vCPUs (Intel Xeon).", "r²SCAN single point with band energies (5 atoms, 560 k-points, bands at 710 k-points): 10 s on 16 vCPUs (Intel Xeon).", "r²SCAN single point with density of states (5 atoms, 288 k-points, 2,304-point k-mesh for the density of states): 8 s on 16 vCPUs (AMD EPYC).", "r²SCAN+SOC single point with density of states (5 atoms, 288 k-points, 2,304-point k-mesh for the density of states): 84 s on 16 vCPUs (Intel Xeon).", "Together these used 35 vCPU-minutes."]}}